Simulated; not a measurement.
{"formula": "Nb12RuAu3", "space_group": "Pmmm", "property": "Mössbauer parameters", "of": {"nucleus": "197Au"}, "method": {"name": "r²SCAN", "program": "dft", "known_error": "Those of linear gold(I) were 11 to 38% too small, and those of square-planar gold(III) up to 1.9 mm/s off, most of all where the measured one is near zero."}, "notes": ["Spin–orbit coupling is left out, which can move the gradients at and beside Au. In our tests it moved some heavy elements' by next to nothing, and Bi's in Bi₂Se₃ by over half.", "Where the asymmetry is near 1, the signs and Vzz's axis say little.", "The line was fitted to shifts from −1.47 to +2.45 mm/s, so one outside that range may be further off."], "caution": "Some of these results are doubtful; see the notes after them.", "structure": {"cell": {"a": 5.195, "b": 5.202, "c": 10.4}, "sites": [["Nb", "2i", 0.2562, 0, 0], ["Nb", "2j", 0.2497, 0, 0.5], ["Nb", "2r", 0, 0.5, 0.1213], ["Nb", "2r", 0, 0.5, 0.3744], ["Nb", "4v", 0.5, 0.2544, 0.2455], ["Ru", "1f", 0.5, 0.5, 0], ["Au", "1h", 0.5, 0.5, 0.5], ["Au", "2q", 0, 0, 0.2491]], "relaxed_in": "r²SCAN", "starting_structure": "a guess, made by putting other elements into another crystal's structure, and relaxing or resizing it with learned potentials"}, "values": {"sites": {"Au1": {"isomer_shift_mm_per_s": null, "quadrupole_splitting_mm_per_s": -0.04, "Vzz_1e21_V_per_m2": -0.32, "asymmetry": 0.62, "Vzz_axis": "along a"}, "Au2": {"isomer_shift_mm_per_s": null, "quadrupole_splitting_mm_per_s": 0.08, "Vzz_1e21_V_per_m2": 0.69, "asymmetry": 0.98}}}, "ground_state": {"method": "r²SCAN", "program": "dft", "energy_above_hull_meV_per_atom": 2, "magnetic_order": "none"}, "notes_on_the_results": {"notes": ["The parameters are for atoms at rest. Velocities are for the γ ray of 77.3 keV. The splitting has the sign of eQVzz, for the ground level's tabulated quadrupole moment Q of +547 mb (Stone, IAEA, INDC(NDS)-0833, 2021). A site's number counts its element's sites in the structure's order.", "At Au1 the isomer shift comes out as +5.13 mm/s.", "At Au1, a coarser mesh of k-points changes the quadrupole splitting by 0.01 mm/s.", "At Au2 the isomer shift comes out as +5.09 mm/s.", "At Au2, a coarser mesh of k-points changes the quadrupole splitting by 0.01 mm/s.", "At Au2 the asymmetry is so near 1 that the quadrupole splitting and Vzz have no sign.", "By Löwdin's projections in the DFT code, Au1's d orbitals hold 9.40 electrons, and dxy + dx²−y² − (dxz + dyz)/2 − dz² is 0.00, with z along the axis of Vzz; Au2's d orbitals hold 9.41 electrons, and dxy + dx²−y² − (dxz + dyz)/2 − dz² is 0.00, with z along the axis of Vzz. These counts move charge from anions to cations, so they compare only between sites with like neighbours, and to about 0.03 electron. A positive imbalance makes Vzz more positive, but uneven p orbitals, which aren't counted, often outweigh it.", "The isomer shift is against a source in Pt, from the density at the nucleus by a straight line that is fitted to the measured shifts of 12 sites. It misses those by nearly a fifth of their range, so the shift isn't given as a value."]}, "run_times": {"this_property": ["r²SCAN single point with electric field gradients (16 atoms, 648 k-points): 3.2 min on 4 vCPUs (Intel Xeon).", "r²SCAN single point with electric field gradients on a coarser k-mesh as a check (16 atoms, 320 k-points): 93 s on 4 vCPUs (Intel Xeon).", "r²SCAN single point (16 atoms, 320 k-points): 20 s on 16 vCPUs (AMD EPYC).", "Together these used 24 vCPU-minutes."]}}